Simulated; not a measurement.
{"formula": "RbPBr3", "space_group": "P-1", "property": "Bader charges", "method": {"name": "r²SCAN+rVV10, with Bader's analysis of the density", "program": "our DFT code", "known_error": "In our tests on over 100 crystals, our DFT code's and VASP's mean charges of an element differed by 0.01 e in the median, and by about 0.3 e at most, in perchlorates, where our DFT code's match a calculation with all the electrons."}, "notes": ["Sites are numbered by element in the order of the structure's list, and are given only where an element's atoms differ by 0.05 e or more.", "A Bader charge is not an oxidation state: in a salt it's usually smaller, and in an alloy it also counts how the atoms share the space.", "Our own script averages the atoms' charges, and gives any maximum of the density on a bond between two like atoms of a non-metal or metalloid to those atoms.", "The remaining notes are on the crystal's structure and ground state.", "The gap of a halide in r²SCAN+rVV10 is typically 25 to 35% too narrow, by our tests."], "caution": "The crystal's structure or ground state is in some doubt; see the notes after the results.", "structure": {"cell": {"a": 6.369, "b": 6.811, "c": 8.207, "alpha": 107.08, "beta": 98.4, "gamma": 92.26}, "sites": [["Rb", "2i", 0.2184, 0.2451, 0.4608], ["P", "2i", 0.4455, 0.9316, 0.8571], ["Br", "2i", 0.1673, 0.1257, 0.8529], ["Br", "2i", 0.2575, 0.7186, 0.4003], ["Br", "2i", 0.2875, 0.6445, 0.881]], "relaxed_in": "r²SCAN+rVV10", "starting_structure": "a calculated one from the Alexandria database"}, "values": {"mean_charges_e": {"Rb": 0.84, "P": 0.61, "Br": -0.48}, "charges_of_unlike_sites_e": {"Br1": -0.33, "Br2": -0.79, "Br3": -0.33}, "mean_basin_volumes_Å3": {"Rb": 28.2, "P": 20.9, "Br": 39.3}}, "ground_state": {"method": "r²SCAN+rVV10", "program": "our DFT code", "energy_above_hull_meV_per_atom": 60, "magnetic_order": "none"}, "notes_on_the_results": {"notes": ["The remaining notes are on the crystal's structure and ground state.", "The crystal's relaxation moved far from the starting structure."]}, "run_times": {"this_property": ["Our DFT code, r²SCAN+rVV10 single point with Bader charges (10 atoms, 120 k-points): 13 s on 16 vCPUs (Intel Xeon)."]}}